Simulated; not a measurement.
{"formula": "C4H6B12Cs2I12N2", "space_group": "C2/m", "property": "Bader charges", "method": {"name": "r²SCAN+rVV10, with Bader's analysis of the density", "program": "our DFT code", "known_error": "In our tests on over 100 crystals, our DFT code's and VASP's mean charges of an element differed by 0.01 e in the median, and by about 0.3 e at most, in perchlorates, where our DFT code's match a calculation with all the electrons."}, "notes": ["Sites are numbered by element in the order of the structure's list, and are given only where an element's atoms differ by 0.05 e or more.", "A Bader charge is not an oxidation state: in a salt it's usually smaller, and in an alloy it also counts how the atoms share the space.", "Our own script averages the atoms' charges, and gives any maximum of the density on a bond between two like atoms of a non-metal or metalloid to those atoms.", "The values leave out spin–orbit coupling.", "The remaining notes are on the crystal's structure and ground state.", "The gap in r²SCAN+rVV10 is typically 20 to 30% too narrow, by our tests.", "With spin–orbit coupling a gap in r²SCAN+rVV10 is usually too narrow, so it needn't be nearer the real one than the gap without."], "caution": "The crystal's structure or ground state is in some doubt; see the notes after the results.", "values": {"mean_charges_e": {"Cs": 0.87, "B": 0.17, "C": 0.52, "N": -1.38, "H": 0.1, "I": -0.31}, "charges_of_unlike_sites_e": {"C1": 0.97, "C2": 0.07}, "mean_basin_volumes_Å3": {"Cs": 40.5, "B": 7.2, "C": 10.9, "N": 23.0, "H": 7.2, "I": 47.4}}, "structure": {"cell": {"a": 15.898, "b": 12.398, "c": 10.593, "beta": 122.28}, "sites": [["Cs", "4g", 0, 0.2053, 0], ["B", "4i", 0.375, 0, 0.4259], ["B", "4i", 0.4618, 0, 0.6223], ["B", "8j", 0.0502, 0.3829, 0.4847], ["B", "8j", 0.07, 0.4283, 0.6583], ["C", "4i", 0.0915, 0, 0.8115], ["C", "4i", 0.1473, 0, 0.7401], ["N", "4i", 0.0468, 0, 0.8687], ["H", "4i", 0.0966, 0, 0.619], ["H", "8j", 0.1938, 0.072, 0.7727], ["I", "4i", 0.2149, 0, 0.329], ["I", "4i", 0.4127, 0, 0.7787], ["I", "8j", 0.1119, 0.234, 0.4612], ["I", "8j", 0.1617, 0.3387, 0.8637]], "relaxed_in": "r²SCAN+rVV10", "starting_structure": "a calculated one from the Open Quantum Materials Database"}, "ground_state": {"method": "r²SCAN+rVV10", "program": "our DFT code", "energy_above_hull_meV_per_atom": 164, "magnetic_order": "none"}, "notes_on_the_results": {"notes": ["The remaining notes are on the crystal's structure and ground state.", "The ground state's band edges weren't searched for again with spin–orbit coupling, so its gap with that may be too wide."]}, "run_times": {"this_property": ["Our DFT code, r²SCAN+rVV10 single point with Bader charges (38 atoms, 48 k-points): 43 s on 16 vCPUs (AMD EPYC)."]}}